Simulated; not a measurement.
{"formula": "Nb5W4Mn", "space_group": "P4/mmm", "property": "optical response and colour of a metal", "method": {"name": "r²SCAN", "program": "dft", "known_error": "In our tests on 21 metals, its reflectance near 633 nm missed the measured one by 4 percentage points in the median, but by 19 to 28 in copper, TiN and AuAl₂, and in an earlier test by 38 in VN."}, "notes": ["The spectrum is that of independent particles, without local fields or spin–orbit coupling. The free electrons' damping isn't calculated, but taken as 0.1 eV. The transitions between bands are smeared by 0.1 eV, and their lifetimes, which would smooth peaks and dips, are left out.", "A reflectance is a flat surface's at normal incidence, and the colour is that of its mirror reflection in daylight. They and ε are means over polarisations. The film is free-standing and has that mean ε, and the sunlight is AM1.5G. The sphere is far smaller than the wavelength, and a value for a range is a mean over photon energy.", "These are the figures of the magnetic order that is given, and can change much with that order. The plasma energy and colour can be far off if the moments are false.", "The lowest plasmon is taken as the first energy at which ε₁ rises through zero with an ε₂ under 2, or under 5 if that zero is sharp. The strongest peak of energy loss can lie far higher. Over 8 eV ε₁ often grazes zero, so the plasmon can be many eV wide, and another zero could have counted. Its energy hasn't been tested against measurement.", "The remaining notes are on the crystal's structure and ground state.", "r²SCAN can give a metal moments that are too large, or that the real one lacks, and can choose the wrong order."], "structure": {"cell": {"a": 3.216, "c": 16.013}, "sites": [["Nb", "1a", 0, 0, 0], ["Nb", "2g", 0, 0, 0.2026], ["Nb", "2g", 0, 0, 0.4031], ["W", "2h", 0.5, 0.5, 0.101], ["W", "2h", 0.5, 0.5, 0.3038], ["Mn", "1d", 0.5, 0.5, 0.5]], "relaxed_in": "r²SCAN", "starting_structure": "a guess, made by putting other elements into a known structure and scaling its cell"}, "values": {"unscreened_plasma_energy_of_free_electrons_eV": 6.14, "least_unscreened_plasma_energy_over_polarisations_eV": 5.05, "polarisation_of_plasmon_and_onset": "across c", "lowest_plasmon_eV": 22.9, "interband_onset_eV": null, "reflectance_percent": {"450 nm": 54, "550 nm": 56, "633 nm": 59, "650 nm": 60}, "permittivity_at_633_nm": {"ε1": -4.2, "ε2": 22}, "interband_ε2": {"0.5 eV": 103, "0.75 eV": 55, "1 eV": 40, "1.25 eV": 38, "1.5 eV": 29, "2 eV": 21, "3 eV": 20, "5 eV": 21}, "plasmonic_quality_−ε1/ε2_at_633_nm": 0.19, "colour_CIELAB": {"L*": 80, "a*": 2, "b*": 2, "C*": 2}, "sunlight_absorbed_by_an_opaque_piece_percent": 34, "daylight_through_a_10_nm_film_percent": 20, "width_of_hyperbolic_range_eV": 0.0, "absorption_of_a_small_sphere_in_water_um2_per_um3": {"400 to 700 nm": 12, "700 to 1350 nm": 3.8}, "mean_interband_ε2_from_800_to_2500_nm": 48}, "ground_state": {"method": "r²SCAN", "program": "dft", "energy_above_hull_meV_per_atom": 50, "magnetic_order": "ferrimagnetic"}, "notes_on_the_results": {"notes": ["The free electrons' plasma energy is 6.14 eV (6.6 across c and 5.0 along c). The plasmon is given for light polarised across c, where the crystal conducts best. That polarisation's ε₁ first rises through zero at 3.63 eV, but with an ε₂ of 15 that is too damped to count as a plasmon. The lowest zero that is sharp, or has little loss, is the plasmon at 22.90 eV.", "Up to 8 eV, the mean ε₂ of the transitions between bands has a local peak of 21 at 4.9 eV. For light polarised across c, the ε₂ of the transitions between bands is already over 1 at 0.3 eV, the lowest energy that is looked at, so no onset is given. A clear window, in which it stays under 1 just above the plasmon, is looked for only where the plasmon lies under 5 eV.", "The absorption of a small sphere of it in water has no strong, clear peak between 0.5 and 5 eV, but rises to 25 μm² per μm³ by 5 eV. The sphere's plasmon needs ε₁ near −3.5 and a small ε₂.", "From 2.34 eV to 3.00 eV, ε₁ is negative for one polarisation and positive for another. But to count as hyperbolic it has to be larger in size than ε₂ in both, and no such range is 0.05 eV wide. Within that stretch it comes nearest at 2.84 eV, where ε is −1.2 + 20i across c and 1.2 + 21i along c."]}, "run_times": {"this_property": ["r²SCAN single point with independent-particle optics (10 atoms, 512 k-points, 128-point k-mesh for the optics, 171 bands, k·p interpolation between the k-points, spin-polarised): 3.9 min on 4 vCPUs (AMD EPYC)."]}}